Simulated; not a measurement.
{"formula": "Pb2CuO2BrCl", "space_group": "Cm", "property": "effective masses", "method": {"name": "r²SCAN+rVV10 without spin–orbit coupling or phonons, as the bare bands' conductivity masses, averaged over each edge's carriers at 300 K", "program": "The DFT code and BoltzTraP2 26.3.1", "known_error": "We have no test on magnets, whose masses depend strongly on the functional."}, "notes": ["The layers lie in the ab plane.", "A carrier's mass is the harmonic mean over directions.", "The distance to the next band is the least at one k-point, among the states within 0.1 eV of the edge.", "Spin–orbit coupling on its heavy atoms can change the masses markedly.", "The moments are held in their order, which a real crystal may have lost at 300 K. Another order, even of nearly the same energy, can halve or double a heavy mass.", "The remaining notes are on the crystal's structure and ground state.", "r²SCAN binds monovalent Cu in oxides too weakly against divalent Cu and the metal, by about 0.1 eV for each Cu atom in our test against measurement. So it makes Cu₂O unstable against CuO and Cu, though the real one is stable. r²SCAN binds monovalent Cu in halides too weakly against divalent Cu and the metal, by 0.3 to 0.5 eV for each Cu atom in our tests against measurement. So it makes the real CuCl, CuBr and CuI unstable, and halides with less Cu too stable.", "Without a U, the gap in r²SCAN+rVV10 of a compound with moments on an open d shell can be several times too narrow.", "r²SCAN+rVV10 can choose the wrong magnetic order, or give one to a crystal that really has none."], "caution": "Some of these results are doubtful; see the notes after them.", "values": {"electron_mass_mₑ": 1.8, "electron_masses_by_direction_mₑ": {"at 20° from c": 1.3, "along b": 1.5, "at 20° from the normal to the bc plane": 5.1}, "electron_mass_within_layers_mₑ": 1.6, "electron_density_of_states_mass_mₑ": 2.2, "effective_density_of_conduction_states_at_300_K_per_cm3": 7.9e+19, "distance_to_the_next_conduction_band_of_its_spin_eV": 2.45, "hole_mass_mₑ": 1.5, "hole_masses_by_direction_mₑ": {"at 12° from a": 0.83, "at 12° from the normal to the ab plane": 1.7, "along b": 3.6}, "hole_mass_within_layers_mₑ": 1.4, "hole_density_of_states_mass_mₑ": 3.6, "effective_density_of_valence_states_at_300_K_per_cm3": 1.7e+20, "distance_to_the_next_valence_band_of_its_spin_eV": 0.17}, "structure": {"cell": {"a": 11.522, "b": 3.791, "c": 7.602, "beta": 122.19}, "sites": [["Pb", "2a", 0, 0, 0], ["Pb", "2a", 0.3749, 0, 0.5195], ["Cu", "2a", 0.186, 0, 0.7527], ["O", "2a", 0.0065, 0, 0.6966], ["O", "2a", 0.3682, 0, 0.82], ["Br", "2a", 0.7528, 0, 0.0583], ["Cl", "2a", 0.6266, 0, 0.4818]], "relaxed_in": "r²SCAN+rVV10", "starting_structure": "a calculated one from the Open Quantum Materials Database"}, "ground_state": {"method": "r²SCAN+rVV10", "program": "dft", "energy_above_hull_meV_per_atom": 27, "magnetic_order": "antiferromagnetic"}, "notes_on_the_results": {"notes": ["The gap of these bands, 0.70 eV, is well under HSE06's, 2.12, but HSE06 can overstate the gaps of such compounds, so either may be the nearer.", "The magnetic cell is twice as large as the crystal's primitive cell. That folds the bands, so the next band can be the same one, brought from another wavevector."]}, "run_times": {"this_property": ["r²SCAN+rVV10 single point with band energies, 6 runs (14 atoms, 144 k-points, spin-polarised): from 16 s (bands at 64 k-points) to 83 s (bands at 320 k-points) on 16 vCPUs, summing to 4.5 min.", "BoltzTraP2, band interpolation and Boltzmann transport (14 atoms, 10 bands, 569 irreducible k-points): 11 s on 4 vCPUs (AMD EPYC).", "Together these used 73 vCPU-minutes."]}}